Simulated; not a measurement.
{"formula": "Pt3Cu", "space_group": "Cmmm", "property": "orbital make-up of the electronic states", "method": {"name": "r²SCAN, with Löwdin's projections of the states", "program": "our DFT code", "known_error": "In our tests on 61 crystals, our DFT code and VASP agreed within 0.05 eV on a centre and 1 point on a share nine times in ten, but another choice of orbitals often changes a share by 10 to 60% of itself, and typically moves a centre by 0.1 eV, or by 0.3 for an early metal's d and 0.7 for a metal's p."}, "notes": ["Our DFT code projects the states on free atoms' orbitals, made orthogonal by Löwdin's method, and our own script averages over energy, so counts and shares are approximate.", "A shell's centre is the mean energy of the middle 80% of its filled states, over all its element's atoms, and its marks are the means around their 10% and 90% points. Its count includes its share of the bonds, so a formally empty shell has one too.", "Energies are from the Fermi level, and states are counted down to −12 eV. A shell may have gaps between its marks, so its centre is a mean and needn't be a level. Weight in a distant band can pull a mark far out, and the centre too.", "Densities of states are of both spins, and are converged to about 5%, except beside narrow peaks and in dips. Those at the Fermi level are averaged over about 0.1 eV, so beside a steep edge they take in its tail.", "The rest of the states lies in shells that aren't named, such as most elements' outer s, or in no orbital, as between the atoms. Most metals' empty p shells aren't projected on, so their neighbours' counts and shares take in part of that weight.", "These states are calculated without spin–orbit coupling, which would split Pt 5d."], "values": {"filled_shells": {"Pt 5d": {"electrons_per_atom": 9.0, "centre_eV": -3.45, "lower_mark_eV": -6.1, "upper_mark_eV": -0.7}, "Cu 3d": {"electrons_per_atom": 9.8, "centre_eV": -2.06, "lower_mark_eV": -3.8, "upper_mark_eV": -0.8}}, "states_at_the_fermi_level_per_eV_per_atom": 0.73, "mean_states_per_eV_per_atom_in_ranges_from_the_fermi_level": {"−1.5 to 0 eV": 1.45, "−0.3 to 0 eV": 0.85, "0 to 0.3 eV": 0.75, "0 to 1.5 eV": 0.45}, "shares_at_the_fermi_level_percent": {"Pt 5d": 85, "Cu 3d": 6, "the rest": 9}, "states_at_the_fermi_level_per_eV_per_atom_of_its_element": {"Pt 5d": 0.82, "Cu 3d": 0.17}}, "structure": {"cell": {"a": 5.44, "b": 7.757, "c": 2.743}, "sites": [["Pt", "2a", 0, 0, 0], ["Pt", "4f", 0.25, 0.25, 0.5], ["Cu", "2b", 0.5, 0, 0]], "relaxed_in": "r²SCAN", "starting_structure": "a calculated one, made by putting other elements into a structure from the Materials Project or the Crystallography Open Database and relaxing it with the learned potential PET-OMat"}, "ground_state": {"method": "r²SCAN", "program": "our DFT code", "energy_above_hull_meV_per_atom": 0, "magnetic_order": "none"}, "notes_on_the_results": {"notes": ["Within 1.5 eV of the Fermi level the density of states, per eV and atom and averaged over about 0.1 eV, is highest (1.98) at −0.65 eV. Within 1.5 eV of the Fermi level it is lowest (0.27) at the upper end of that range."]}, "run_times": {"this_property": ["Our DFT code, r²SCAN single point with density of states (4 atoms, 832 k-points, 5,400-point k-mesh for the density of states): 38 s on 4 vCPUs (AMD EPYC)."]}}